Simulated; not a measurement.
{"formula": "Sr2PdPt4Si3", "space_group": "P-4m2", "property": "relaxed structure and formation energy", "method": {"name": "r²SCAN", "program": "our DFT code", "known_error": "On alloys and other crystals with few anions or none in our tests, it missed measured formation enthalpies by 0.05 eV per atom and volumes by 1.5% on average. Its competing phases and elements may have used any of our builds. Put on one zero, their energies agreed within 0.13 meV per atom in nine of ten, but about one magnetic run in fifty ended in another state."}, "notes": ["A learned potential took the relaxation's first steps, and DFT finished it. No distortion of lower symmetry was looked for, except any that an order of spins or orbitals brings, so the crystal may be unstable against one.", "The values with spin–orbit coupling rest on a further run, with no atom moved. All the others leave it out. In our tests on six compounds, our DFT code and VASP differed by 0.01 eV per atom on average in the coupling's effect on the formation energy.", "The hull is built from a list of measured and predicted phases of these elements, in the same method. Most of those were relaxed by a learned potential and then loosely by DFT, which in a few left the potential's cell as it was.", "In our tests the cohesive energies of 22 transition metals missed by 0.4 eV per atom on average, and a compound carries its elements' errors in proportion.", "The states at the Fermi level are averaged over about 0.1 eV.", "A label such as Pt1 counts that element's sites, in the structure's order.", "The formation energy is relative to fcc Sr (ferromagnetic in r²SCAN, unlike the real metal; the moments lower that metal by about 8 meV per Sr atom), fcc Pd (ferromagnetic in r²SCAN, unlike the real metal; the moments lower that metal by about 10 meV per Pd atom), fcc Pt and diamond Si.", "Our list of phases has no other structure of this formula, so none was compared."], "values": {"formation_energy_eV_per_atom": -0.872, "energy_above_hull_meV_per_atom": 109, "cohesive_energy_eV_per_atom": 5.31, "band_gap_eV": 0.0, "states_at_fermi_level_per_eV_per_atom": 0.5, "unenhanced_sommerfeld_coefficient_mJ_per_K2_per_mol_of_atoms": 1.17, "density_g_per_cm3": 10.14, "volume_Å3_per_atom": 18.77, "magnetic_order": "none", "formation_energy_with_spin_orbit_eV_per_atom": -0.849, "band_gap_with_spin_orbit_eV": 0.0, "states_at_fermi_level_with_spin_orbit_per_eV_per_atom": 0.49, "dimensions_of_bonding": 3, "is_polar": false, "nearest_neighbours_Å": {"Pt–Si": 2.35, "Pd–Pt": 2.62, "Sr–Pt": 3.2}, "neighbours": {"Sr": "8 Pt (4 at 3.20 and 4 at 3.37 Å), 2 Pd at 3.27 Å and 6 Si (2 at 3.27 and 4 at 3.35 Å) [1 more Si at 3.79 Å]", "Pd": "4 Pt at 2.62 Å, 4 Si at 3.05 Å and 4 Sr at 3.27 Å [distorted cuboctahedron]", "Pt1 and Pt2": "4 Si at 2.47 Å, 4 Pt at 3.05 Å and 4 Sr at 3.37 Å", "Pt3": "3 Si (1 at 2.35 and 2 at 2.62 Å), 2 Pd at 2.62 Å and 4 Sr at 3.20 Å", "Si1": "4 Pt at 2.62 Å, 4 Pd at 3.05 Å and 4 Sr at 3.27 Å [distorted cuboctahedron]", "Si2": "5 Pt (1 at 2.35 and 4 at 2.47 Å) and 4 Sr at 3.35 Å [1 more Sr at 3.79 Å]"}, "shortest_distances_of_other_pairs_Å": {"Si–Si": 3.89}, "lowest_mixture_of_other_formulas": [{"formula": "SrPt2Si", "space_group": "Cmcm", "share_of_atoms": 0.6, "formation_energy_eV_per_atom": -1.045, "structure_is_from": "our own calculations"}, {"formula": "SrPt2Si2", "space_group": "C2/c", "share_of_atoms": 0.25, "formation_energy_eV_per_atom": -1.004, "structure_is_from": "our own calculations"}, {"formula": "Pd2Si", "space_group": "P-62m", "share_of_atoms": 0.15, "formation_energy_eV_per_atom": -0.683, "structure_is_from": "the Materials Project"}], "energy_above_that_mixture_meV_per_atom": 109}, "structure": {"cell": {"a": 4.315, "c": 10.08}, "sites": [["Sr", "2g", 0, 0.5, 0.2438], ["Pd", "1a", 0, 0, 0], ["Pt", "1c", 0.5, 0.5, 0.5], ["Pt", "1d", 0, 0, 0.5], ["Pt", "2g", 0, 0.5, 0.8528], ["Si", "1b", 0.5, 0.5, 0], ["Si", "2g", 0, 0.5, 0.6199]], "relaxed_in": "r²SCAN", "before_relaxation": {"source": "a calculated one from the Alexandria database", "space_group": "P-4m2", "cell": {"a": 4.361, "c": 10.073}, "sites": [["Sr", "2g", 0, 0.5, 0.2441], ["Pd", "1a", 0, 0, 0], ["Pt", "1c", 0.5, 0.5, 0.5], ["Pt", "1d", 0, 0, 0.5], ["Pt", "2g", 0, 0.5, 0.8526], ["Si", "1b", 0.5, 0.5, 0], ["Si", "2g", 0, 0.5, 0.6184]]}}, "notes_on_the_results": {"notes": ["No lower state came from starting with parallel spins."]}, "run_times": {"relaxation_and_ground_state": ["The learned potential PET-MAD, first guess at the structure, which DFT may not use (10 atoms): 12 s on 4 vCPUs (Intel Xeon).", "Our DFT code, r²SCAN single point, 5 runs (10 atoms): from 12 s (192 k-points, light settings) to 33 s (192 k-points, spin-polarised, light settings) on 4 vCPUs, summing to 1.8 min.", "Our DFT code, r²SCAN relaxation (10 atoms, 196 k-points, 4 steps): 30 s on 4 vCPUs (Intel Xeon).", "Our DFT code, r²SCAN single point with band energies (10 atoms, 256 k-points, bands at 126 k-points): 21 s on 16 vCPUs (Intel Xeon).", "Our DFT code, r²SCAN single point with density of states (10 atoms, 147 k-points, 1,176-point k-mesh for the density of states): 32 s on 4 vCPUs (Intel Xeon).", "Our DFT code, r²SCAN+SOC single point with density of states (10 atoms, 147 k-points, 1,176-point k-mesh for the density of states): 24 s on 16 vCPUs (AMD EPYC).", "Together these used 24 vCPU-minutes."]}}